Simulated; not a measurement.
{"molecule": "Ir(SiH3)(CO)4", "what": "How tetracarbonyl(silyl)iridium ionises, takes up an electron and breaks into ions, in the gas", "formula": "C4H3IrO4Si", "ligands": {"SiH3": "silyl", "CO": "carbonyl"}, "about": "Each species is calculated as one molecule in vacuum, in its lowest form found. Molecules are chosen to fill series, and some have never been made.", "series": ["The ions of M(SiH3)(CO)4, in the gas", "The ions of Ir(CO)4X, in the gas", "The ions of Ir(SiH3)(CO)ₙ, in the gas", "Ions by the loss of SiH3 from M(SiH3)(CO)4, in the gas", "Ions by the loss of X from Ir(CO)4X, in the gas", "Ions by the loss of SiH3 from Ir(SiH3)(CO)ₙ, in the gas", "Ions by the loss of CO from M(SiH3)(CO)4, in the gas", "Ions by the loss of CO from Ir(CO)4X, in the gas", "Ions by the loss of CO from Ir(SiH3)(CO)ₙ, in the gas"], "method": {"program": "PySCF 2.15.1, with density fitting. Our own code converges most of its orbitals, by direct minimisation, moves the atoms, and does some of its sums in a faster order.", "structures": "Relaxed in ωB97X-D3(BJ) and def2-TZVP (def2-SVP on C and H past 12 atoms), with core potentials beyond Kr, and with diffuse s and p functions for an anion. Differences of its forces gave the harmonic vibrations. Hirshfeld's charges and spins rest on spherical, spin-restricted Hartree–Fock atoms in their ground configurations, with fractional fillings.", "search": "A neutral's shapes, conformers and spins were searched with the learned potential OrbMol-v2, and then with DFT. Each ion was relaxed in its likely spins, first in def2-SVP, from the neutral's structure, from forms that the potential proposed and, with up to 8 atoms, from stretched and bent ones. It's the lowest form that any start reached, even if its bonds changed. Other isomers weren't searched for, and may lie lower. A second search for Ir(SiH3)(CO)4⁻ started with a neutral ligand pulled off.", "energies": "Differences of single points on those structures, with all electrons and scalar relativity (X2C), in x2c-TZVPPall with diffuse s, p and d functions (on H, x2c-TZVPall with a diffuse s). Each electronic state is the lowest found in ωB97X-D3(BJ), and the other methods start from it. Open shells are unrestricted, and so is a singlet where that was found to lower it. The main method is ωB97M-V, whose VV10 term is added after convergence, and B2GP-PLYP is a double hybrid. Each species has the spin that is lowest in ωB97M-V, unless all three other functionals put another lower. PBE0, and r²SCAN more so, tend to spread a hole or an extra electron too widely, which makes such ions too stable. An anion counts only if it holds its electron, in ωB97M-V and at its own structure, since the energy of one that doesn't depends on the basis.", "shared_terms": "Every method's value includes the same spin–orbit shift, from two-component X2C with Boettger's screening, in a split-valence basis, with 30% exact and 70% non-collinear Slater exchange, whose spin part is scaled where a transition metal's spin would otherwise change. In tests that scaling itself lowered a state by up to 0.14 eV (2% of an ionisation energy), and which states had it isn't recorded. The shift can also miss much of a degenerate level's lowering, which matters most in small radicals of heavy metals. Adiabatic values and thresholds are for 0 K, with the same unscaled zero-point energies. Vertical ones have none. An affinity is positive where the anion lies below the neutral.", "neutrals_whose_search_was_refined_in_PBE0-D3(BJ)_in_dft": ["Ir(CO)4", "SiH3", "CO"]}, "checks_against_measurements": ["On 24 measured vertical ionisation energies of transition metals' compounds (d⁰ and d¹⁰ halides and oxides, metallocenes and two carbonyls), ωB97M-V is off by a mean of 0.22 eV (2.3%), which passes the limit of 5% that was set beforehand, as do its trends. It had no case like this one, so this counts as unchecked.", "On 23 measured adiabatic ionisation energies of transition metals' compounds (small oxides, carbonyls, Cp compounds and three monofluorides), ωB97M-V is off by a mean of 0.22 eV (2.9%), which passes the limit of 5% that was set beforehand, as do its trends. It had no case like this one, so this counts as unchecked.", "On 36 measured adiabatic electron affinities of transition metals' compounds (mostly oxides and carbonyls, with only two halides), ωB97M-V is off by a mean of 0.20 eV (9.8%), which passes the limit of 12% that was set beforehand, as do its trends. It had no case like this one, so this counts as unchecked.", "On 14 measured vertical detachment energies (two thirds of them of metal halides' closed-shell anions), ωB97M-V is off by a mean of 0.13 eV (2.7%), but that is too few to judge. It gave no value for 1 more. Its mean signed error is -2.0%, and its largest is 0.22 eV. Its differences between related molecules are 17% off, and 5 of the 5 that are clearly not zero have the right sign. The other methods' mean errors are PBE0-D3(BJ) 11.1% on 14, r²SCAN-D4 15.0% on 14, B2GP-PLYP-D3(BJ) 5.4% on 14, CCSD(T) 1.2% on 14.", "On 16 measured thresholds of dissociative ionisation (of halomethanes, three hydrides and three carbonyls), ωB97M-V is off by a mean of 0.25 eV (2.1%), which passes the limit of 3% that was set beforehand, as do its trends. It had no case like this one, so this counts as unchecked.", "Vertical affinities and the other thresholds have no check of their own."], "check_of_the_search": "120 of these molecules, of up to 25 atoms, were drawn at random and calculated again from other starts, with twice the search. Of 63 main-group ones, 59 kept their ionisation energies and adiabatic affinity within 0.05 eV (about 0.5% of an ionisation energy), and in 1 a value changed by over 0.2 eV or only one search found the ion. Of 57 with a transition metal, 54 kept their ionisation energies and adiabatic affinity within 0.05 eV (about 0.5% of an ionisation energy), and in none a value changed by over 0.2 eV or only one search found the ion.", "check_in_a_second_code": "Psi4 1.11 repeated ωB97M-V's single points for 56 small molecules drawn at random, from its own first guess and with no search for the electronic state. Of 99 adiabatic ionisation energies and affinities, 88 agree within 0.02 eV (about 0.2% of an ionisation energy, or 1% of an affinity), and 9 differ by over 0.1 eV. In 8 of those Psi4's total energies are the higher, as they would be if it stopped in a higher state. The median difference is 0.3 meV. ", "doubts": ["Some of these results are doubtful; see the notes after them."], "ionisation": {"vertical_ionisation_energy": {"eV": {"ωB97M-V": 9.02, "PBE0-D3(BJ)": 9.1, "r²SCAN-D4": 9.1, "B2GP-PLYP-D3(BJ)": 9.24}, "agreement": "They agree on its sign, and span 0.22 eV (2% of ωB97M-V's).", "of_which_eV": {"spin–orbit": -0.15}}, "adiabatic_ionisation_energy": {"eV": {"ωB97M-V": 7.79, "PBE0-D3(BJ)": 7.84, "r²SCAN-D4": 7.93, "B2GP-PLYP-D3(BJ)": 7.98}, "agreement": "They agree on its sign, and span 0.19 eV (2% of ωB97M-V's).", "of_which_eV": {"zero-point": 0.02, "spin–orbit": 0.0}}, "the_ion's_relaxation_from_the_neutral's_structure_in_ωB97M-V_eV": -1.4, "the_orbital_that_is_emptied_in_ωB97M-V": {"percent_on": {"Ir 5d": 47, "C 2p": 19, "O 2p": 15, "C 2s": 12, "beyond the free atoms' filled and partly filled shells": 5}, "rms_radius_Å": 1.8, "without_that_electron_it_is_a": "doublet"}}, "attachment": {"adiabatic_electron_affinity": {"eV": {"ωB97M-V": 0.86, "PBE0-D3(BJ)": 1.06, "r²SCAN-D4": 1.22, "B2GP-PLYP-D3(BJ)": 0.87}, "agreement": "They agree on its sign, and span 0.36 eV (42% of ωB97M-V's).", "of_which_eV": {"zero-point": 0.07, "spin–orbit": 0.01}}, "anion's_vertical_detachment_energy": {"eV": {"ωB97M-V": 1.99, "PBE0-D3(BJ)": 2.21, "r²SCAN-D4": 2.24, "B2GP-PLYP-D3(BJ)": 1.94}, "agreement": "They agree on its sign, and span 0.30 eV (15% of ωB97M-V's).", "of_which_eV": {"spin–orbit": 0.0}}, "the_extra_electron's_orbital_in_the_relaxed_anion_in_ωB97M-V": {"percent_on": {"C 2p": 43, "O 2p": 24, "Si 3p": 10, "Ir 5d": 9, "C 2s": 6, "beyond the free atoms' filled and partly filled shells": 5}, "rms_radius_Å": 2.3, "without_that_electron_it_is_a": "singlet"}, "notes": ["At the neutral's structure, Ir(SiH3)(CO)4⁻ isn't bound in these calculations, so no vertical affinity is given."]}, "breaking": {"a_threshold_is": "The least energy that an electron has to bring, for two parts at rest in their lowest forms. An ion can appear later than that, since no barrier or rate of breaking is calculated, and attachment happens only at the molecule's resonances, which aren't calculated either. A negative threshold means that the step gives out energy. To break a bond into neutrals or an ion pair, an electron usually has to excite the molecule first, which can take several eV more than the energy given. Only the breaks that are listed were calculated, and another, such as one within a ligand or the loss of H2 or HX, may need less.", "breaks": [{"parts": [{"species": "Ir(CO)4", "name": "tetracarbonyliridium", "spins": {"Ir(CO)4": "doublet", "Ir(CO)4⁺": "singlet", "Ir(CO)4⁻": "singlet"}, "in_ωB97M-V_eV": {"adiabatic ionisation energy": 6.68, "adiabatic electron affinity": 2.8}}, {"species": "SiH3", "name": "silyl radical", "spins": {"SiH3": "doublet", "SiH3⁺": "singlet", "SiH3⁻": "singlet"}, "in_ωB97M-V_eV": {"adiabatic ionisation energy": 7.97, "adiabatic electron affinity": 1.45}}], "thresholds": [{"bond dissociation energy at 0 K": "Ir(SiH3)(CO)4 → Ir(CO)4 + SiH3", "eV": {"ωB97M-V": 3.02, "PBE0-D3(BJ)": 2.82, "r²SCAN-D4": 2.72, "B2GP-PLYP-D3(BJ)": 3.11}, "agreement": "They agree on its sign, and span 0.39 eV (13% of ωB97M-V's).", "of_which_eV": {"zero-point": -0.13, "spin–orbit": 0.03}}, {"dissociative ionisation": "e⁻ + Ir(SiH3)(CO)4 → Ir(CO)4⁺ + SiH3 + 2 e⁻", "eV": {"ωB97M-V": 9.7, "PBE0-D3(BJ)": 9.81, "r²SCAN-D4": 9.92, "B2GP-PLYP-D3(BJ)": 9.93}, "agreement": "They agree on its sign, and span 0.23 eV (2% of ωB97M-V's).", "of_which_eV": {"zero-point": -0.09, "spin–orbit": 0.09}, "dissociation_energy_of_Ir(SiH3)(CO)4⁺_into_these_in_ωB97M-V_eV": 1.91}, {"dissociative ionisation": "e⁻ + Ir(SiH3)(CO)4 → Ir(CO)4 + SiH3⁺ + 2 e⁻", "eV": {"ωB97M-V": 11.0, "PBE0-D3(BJ)": 11.04, "r²SCAN-D4": 11.06, "B2GP-PLYP-D3(BJ)": 11.12}, "agreement": "They agree on its sign, and span 0.12 eV (1% of ωB97M-V's).", "of_which_eV": {"zero-point": -0.1, "spin–orbit": 0.03}, "dissociation_energy_of_Ir(SiH3)(CO)4⁺_into_these_in_ωB97M-V_eV": 3.2}, {"dissociative attachment": "e⁻ + Ir(SiH3)(CO)4 → Ir(CO)4⁻ + SiH3", "eV": {"ωB97M-V": 0.22, "PBE0-D3(BJ)": -0.09, "r²SCAN-D4": -0.33, "B2GP-PLYP-D3(BJ)": -0.06}, "agreement": "They disagree on its sign, and span 0.55 eV (250% of ωB97M-V's).", "of_which_eV": {"zero-point": -0.15, "spin–orbit": -0.01}, "dissociation_energy_of_Ir(SiH3)(CO)4⁻_into_these_in_ωB97M-V_eV": 1.08}, {"dissociative attachment": "e⁻ + Ir(SiH3)(CO)4 → Ir(CO)4 + SiH3⁻", "eV": {"ωB97M-V": 1.58, "PBE0-D3(BJ)": 1.5, "r²SCAN-D4": 1.45, "B2GP-PLYP-D3(BJ)": 1.86}, "agreement": "They agree on its sign, and span 0.41 eV (26% of ωB97M-V's).", "of_which_eV": {"zero-point": -0.18, "spin–orbit": 0.03}, "dissociation_energy_of_Ir(SiH3)(CO)4⁻_into_these_in_ωB97M-V_eV": 2.43}, {"ion pair": "e⁻ + Ir(SiH3)(CO)4 → Ir(CO)4⁻ + SiH3⁺ + e⁻", "eV": {"ωB97M-V": 8.19, "PBE0-D3(BJ)": 8.13, "r²SCAN-D4": 8.01, "B2GP-PLYP-D3(BJ)": 7.95}, "agreement": "They agree on its sign, and span 0.24 eV (3% of ωB97M-V's).", "of_which_eV": {"zero-point": -0.12, "spin–orbit": -0.01}}]}, {"parts": [{"species": "Ir(SiH3)(CO)3", "name": "tricarbonyl(silyl)iridium", "spins": {"Ir(SiH3)(CO)3": "singlet", "Ir(SiH3)(CO)3⁺": "doublet", "Ir(SiH3)(CO)3⁻": "doublet"}, "in_ωB97M-V_eV": {"adiabatic ionisation energy": 8.23, "adiabatic electron affinity": 1.87}}, {"species": "CO", "name": "carbon monoxide", "spins": {"CO": "singlet", "CO⁺": "doublet"}, "in_ωB97M-V_eV": {"adiabatic ionisation energy": 14.21}, "notes": ["No form of CO⁻ was found that holds its electron and lies less than 1 eV above CO, in ωB97X-D3(BJ) and without zero-point energy."]}], "thresholds": [{"bond dissociation energy at 0 K": "Ir(SiH3)(CO)4 → Ir(SiH3)(CO)3 + CO", "eV": {"ωB97M-V": 1.11, "PBE0-D3(BJ)": 1.31, "r²SCAN-D4": 1.41, "B2GP-PLYP-D3(BJ)": 1.3}, "agreement": "They agree on its sign, and span 0.30 eV (27% of ωB97M-V's).", "of_which_eV": {"zero-point": -0.09, "spin–orbit": 0.08}}, {"dissociative ionisation": "e⁻ + Ir(SiH3)(CO)4 → Ir(SiH3)(CO)3⁺ + CO + 2 e⁻", "eV": {"ωB97M-V": 9.34, "PBE0-D3(BJ)": 9.65, "r²SCAN-D4": 9.76, "B2GP-PLYP-D3(BJ)": 9.69}, "agreement": "They agree on its sign, and span 0.42 eV (4% of ωB97M-V's).", "of_which_eV": {"zero-point": -0.09, "spin–orbit": 0.01}, "dissociation_energy_of_Ir(SiH3)(CO)4⁺_into_these_in_ωB97M-V_eV": 1.55}, {"dissociative ionisation": "e⁻ + Ir(SiH3)(CO)4 → Ir(SiH3)(CO)3 + CO⁺ + 2 e⁻", "eV": {"ωB97M-V": 15.32, "PBE0-D3(BJ)": 15.29, "r²SCAN-D4": 15.24, "B2GP-PLYP-D3(BJ)": 15.32}, "agreement": "They agree on its sign, and span 0.08 eV (1% of ωB97M-V's).", "of_which_eV": {"zero-point": -0.09, "spin–orbit": 0.08}, "dissociation_energy_of_Ir(SiH3)(CO)4⁺_into_these_in_ωB97M-V_eV": 7.53}, {"dissociative attachment": "e⁻ + Ir(SiH3)(CO)4 → Ir(SiH3)(CO)3⁻ + CO", "eV": {"ωB97M-V": -0.77, "PBE0-D3(BJ)": -0.73, "r²SCAN-D4": -0.84, "B2GP-PLYP-D3(BJ)": -0.74}, "agreement": "They agree on its sign, and span 0.11 eV (14% of ωB97M-V's).", "of_which_eV": {"zero-point": -0.12, "spin–orbit": 0.0}, "dissociation_energy_of_Ir(SiH3)(CO)4⁻_into_these_in_ωB97M-V_eV": 0.09}, {"ion pair": "e⁻ + Ir(SiH3)(CO)4 → Ir(SiH3)(CO)3⁻ + CO⁺ + e⁻", "eV": {"ωB97M-V": 13.45, "PBE0-D3(BJ)": 13.25, "r²SCAN-D4": 12.99, "B2GP-PLYP-D3(BJ)": 13.28}, "agreement": "They agree on its sign, and span 0.46 eV (3% of ωB97M-V's).", "of_which_eV": {"zero-point": -0.12, "spin–orbit": 0.0}}]}], "notes": ["In ωB97M-V the lowest dissociative ionisation here is e⁻ + Ir(SiH3)(CO)4 → Ir(SiH3)(CO)3⁺ + CO + 2 e⁻, at 9.34 eV. It's the lowest in the other methods too.", "In ωB97M-V the lowest dissociative attachment here is e⁻ + Ir(SiH3)(CO)4 → Ir(SiH3)(CO)3⁻ + CO, at -0.77 eV. It's the lowest in the other methods too."]}, "structures": [{"species": "Ir(SiH3)(CO)4", "spin": "singlet", "spins_relaxed": ["singlet", "triplet"], "starts_relaxed": {"by the learned potential": 22, "by DFT": 4}, "in_ωB97X-D3(BJ)": {"parts": [{"part": "Ir", "count": 1, "Hirshfeld_charge_e": -0.03}, {"part": "SiH3", "count": 1, "distances_Å": {"Ir–Si": 2.442}, "Hirshfeld_charge_e": -0.08}, {"part": "CO", "count": 3, "distances_Å": {"Ir–C": 1.939}, "Hirshfeld_charge_e": 0.02}, {"part": "CO", "count": 1, "distances_Å": {"Ir–C": 1.975}, "Hirshfeld_charge_e": 0.06}], "angles_degrees": {"C–Ir–C": [97, 119], "C–Ir–Si": [83, 84, 180]}, "zero_point_energy_eV": 1.603, "atoms_Å": "Ir 0.000 0.000 0.000; Si -0.058 -1.298 2.067; H 1.041 -0.904 2.988; H -1.340 -1.102 2.796; H 0.084 -2.754 1.800; C -1.572 -1.045 -0.442; O -2.494 -1.676 -0.671; C -0.189 1.506 1.206; O -0.300 2.368 1.946; C 1.746 -0.818 -0.206; O 2.768 -1.317 -0.297; C 0.045 1.054 -1.669; O 0.070 1.661 -2.629"}}, {"species": "Ir(SiH3)(CO)4⁺", "spin": "doublet", "⟨S²⟩_in_ωB97M-V": 0.76, "starts_relaxed": {"by the learned potential": 22, "by DFT": 3}, "in_ωB97X-D3(BJ)": {"parts": [{"part": "Ir", "count": 1, "Hirshfeld_charge_e": 0.1, "Hirshfeld_spin": 0.31}, {"part": "SiH3", "count": 1, "distances_Å": {"Ir–Si": 2.447}, "Hirshfeld_charge_e": 0.11, "Hirshfeld_spin": 0.18}, {"part": "CO", "count": 4, "distances_Å": {"Ir–C": 1.968}, "Hirshfeld_charge_e": 0.19, "Hirshfeld_spin": 0.14}], "angles_degrees": {"C–Ir–C": [90, 171, 179], "C–Ir–Si": [90, 91, 94, 95]}, "zero_point_energy_eV": 1.627, "atoms_Å": "Ir 0.000 0.000 0.000; Si -2.164 -1.129 0.174; H -1.904 -2.545 0.512; H -2.933 -0.450 1.240; H -2.835 -0.999 -1.139; C -0.793 1.726 -0.513; O -1.284 2.699 -0.805; C 1.062 -1.583 0.490; O 1.633 -2.514 0.774; C 0.119 -0.506 -1.895; O 0.155 -0.811 -2.979; C -0.097 0.519 1.892; O -0.184 0.801 2.981"}}, {"species": "Ir(SiH3)(CO)4⁻", "spin": "doublet", "⟨S²⟩_in_ωB97M-V": 0.76, "starts_relaxed": {"by the learned potential": 18, "by DFT": 2}, "in_ωB97X-D3(BJ)": {"parts": [{"part": "Ir", "count": 1, "Hirshfeld_charge_e": -0.07, "Hirshfeld_spin": 0.16}, {"part": "SiH3", "count": 1, "distances_Å": {"Ir–Si": 2.399}, "Hirshfeld_charge_e": -0.23, "Hirshfeld_spin": 0.07}, {"part": "CO", "count": 2, "distances_Å": {"Ir–C": 1.909}, "Hirshfeld_charge_e": -0.12, "Hirshfeld_spin": 0.04}, {"part": "CO", "count": 1, "distances_Å": {"Ir–C": 1.918}, "Hirshfeld_charge_e": -0.13, "Hirshfeld_spin": 0.07}, {"part": "CO", "count": 1, "distances_Å": {"Ir–C": 2.199}, "Hirshfeld_charge_e": -0.31, "Hirshfeld_spin": 0.62}], "angles_degrees": {"C–Ir–C": [90, 94, 119, 121], "C–Ir–Si": [88, 89, 178]}, "zero_point_energy_eV": 1.529, "atoms_Å": "Ir 0.000 0.000 0.000; Si 0.609 -1.295 1.926; H 2.047 -1.728 1.972; H 0.411 -0.618 3.253; H -0.142 -2.587 2.086; C -1.272 -1.346 -0.461; O -2.024 -2.185 -0.718; C -0.474 1.431 1.186; O -0.741 2.256 1.949; C 1.788 -0.175 -0.645; O 2.874 -0.311 -1.011; C -0.543 1.133 -1.804; O -0.484 0.798 -2.933"}}], "notes_on_the_results": {"doubts": ["ωB97M-V lies 0.31 eV outside the other functionals' range for e⁻ + Ir(SiH3)(CO)4 → Ir(SiH3)(CO)3⁺ + CO + 2 e⁻, so the main value is unsure. In smaller compounds of transition metals where it did so, CCSD(T) usually lay towards the others."]}, "run_times": ["search over shapes, conformers and spins, with the learned potential OrbMol-v2, 2 runs (11 to 13 atoms): 35 to 43 s each on 4 vCPUs (AMD EPYC).", "ωB97X-D3(BJ) relaxations of a neutral species, with its vibrations, and its single points in four functionals and with spin–orbit coupling, and its ions at that structure, its Hartree–Fock orbitals and its dipole in small fields, in PySCF (13 atoms): 1,041 s on 16 vCPUs (Intel Xeon).", "search over the ions' shapes, conformers and spins, with the learned potential OrbMol-v2, 4 runs (4 to 13 atoms): 14 to 82 s each on 4 vCPUs (AMD EPYC).", "ωB97X-D3(BJ) relaxations of a cation, with its vibrations, and its single points in four functionals and with spin–orbit coupling, in PySCF (13 atoms): 926 s on 16 vCPUs (AMD EPYC).", "ωB97X-D3(BJ) relaxations of an anion, with its vibrations, and its single points in four functionals and with spin–orbit coupling, in PySCF (13 atoms): 1,382 s on 16 vCPUs (AMD EPYC).", "ωB97X-D3(BJ) relaxations of an anion, in PySCF (13 atoms): 277 s on 32 vCPUs (AMD EPYC).", "ωB97X-D3(BJ) relaxations of a neutral species, with its vibrations, and its single points in four functionals and with spin–orbit coupling, and its ions at that structure, its Hartree–Fock orbitals and its dipole in small fields, in PySCF, 2 runs (9 to 11 atoms): 1,537 to 1,609 s each on 8 vCPUs (AMD EPYC).", "ωB97X-D3(BJ) relaxations of a cation, with its vibrations, and its single points in four functionals and with spin–orbit coupling, in PySCF, 2 runs (9 to 11 atoms): 734 to 1,958 s each on 8 vCPUs (AMD EPYC, Intel Xeon).", "ωB97X-D3(BJ) relaxations of an anion, with its vibrations, and its single points in four functionals and with spin–orbit coupling, in PySCF, 2 runs (9 to 11 atoms): 1,761 to 2,972 s each on 8 vCPUs (AMD EPYC).", "ωB97X-D3(BJ) relaxations of a neutral species, with its vibrations, and its single points in four functionals and with spin–orbit coupling, and its ions at that structure, its Hartree–Fock orbitals and its dipole in small fields, in PySCF, 2 runs (2 to 4 atoms): 21 to 38 s each on 4 vCPUs (AMD EPYC, Intel Xeon).", "ωB97X-D3(BJ) relaxations of a cation, with its vibrations, and its single points in four functionals and with spin–orbit coupling, in PySCF, 2 runs (2 to 4 atoms): 26 to 35 s each on 4 vCPUs (AMD EPYC).", "ωB97X-D3(BJ) relaxations of an anion, with its vibrations, and its single points in four functionals and with spin–orbit coupling, in PySCF (4 atoms): 55 s on 4 vCPUs (AMD EPYC).", "ωB97X-D3(BJ) relaxations of an anion, in PySCF (2 atoms): 14 s on 4 vCPUs (AMD EPYC)."]}